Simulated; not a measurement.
{"formula": "GeSb2Te4", "space_group": "R3m", "property": "lattice thermal conductivity", "of": {"temperature_K": 300}, "method": {"name": "the phonons' Boltzmann equation with three-phonon, four-phonon and isotope scattering, and wave-like tunnelling between branches, on forces from r²SCAN+rVV10", "program": "The DFT code, phono3py 4.13 and FourPhonon 1.3, with our own scripts for the force constants", "known_error": "In our test of r²SCAN+rVV10 near 300 K on 14 crystals of layers or chains, and none of molecules, it was typically a factor of 1.4 from the measured value, and mostly too high."}, "notes": ["The crystal is taken as perfectly ordered, and any mixing of its elements on one kind of site, as in a solid solution, would usually lower the conductivity, and greatly if their masses differ widely.", "The conductivity is a mean over directions, for the perfect lattice as it is at 0 K, whether or not that survives to this temperature.", "The force constants were fitted to the forces in 178 randomly displaced supercells, with Born charges found by perturbation theory with r²SCAN.", "Across weak bonds the value is the least sure: in three layered crystals, other random supercells moved it by 11 to 24%, and the ratio of the best direction to the worst by up to 37%.", "The strongest bonds set the cubic forces' share, which says little of a loosely held atom.", "The carriers' medians are weighted by the heat that each mode carries, and that of the free path needn't be the product of the other two. These medians follow whichever modes still carry the heat, so more scattering can raise them.", "The carriers' speed along a direction is only its part that way, and the figures that name no direction are of the mean.", "Branches are counted from the lowest at each wavevector.", "The phonons' mesh has 1,521 wavevectors, and a listed mode's share of the heat is that of all its equivalent wavevectors together. The modes nearest Γ also stand for the longer waves that the mesh misses, so their shares, and those of the lowest frequencies, depend on the mesh.", "Tunnelling between branches is in the conductivity, and is left out of the shares of the heat and of the medians. Tunnelling isn't calculated again for any figure in grains, with one isotope or without four-phonon scattering.", "The grains' walls are taken to scatter every phonon.", "Wavevectors q are in the reciprocal axes of the conventional cell.", "The values leave out spin–orbit coupling.", "The remaining notes are on the crystal's structure and ground state.", "Without spin–orbit coupling, a narrow gap in r²SCAN+rVV10 of a compound of Sb, Te, Hg or Tl can be too wide as well as too narrow.", "With spin–orbit coupling a gap in r²SCAN+rVV10 is usually too narrow, so it needn't be nearer the real one than the gap without."], "caution": "The crystal's structure or ground state is in some doubt; see the notes after the results.", "structure": {"cell": {"a": 4.223, "c": 42.779}, "sites": [["Ge", "3a", 0, 0, 0], ["Sb", "3a", 0, 0, 0.2422], ["Sb", "3a", 0, 0, 0.4816], ["Te", "3a", 0, 0, 0.1081], ["Te", "3a", 0, 0, 0.3663], ["Te", "3a", 0, 0, 0.6164], ["Te", "3a", 0, 0, 0.8624]], "relaxed_in": "r²SCAN+rVV10", "starting_structure": "a calculated one from the Materials Project"}, "values": {"conductivity_W_per_m_K": 1.3, "conductivity_by_axis_W_per_m_K": {"a": 1.8, "b": 1.8, "c": 0.41}, "isotopically_pure_conductivity_W_per_m_K": 1.4, "conductivity_in_100_nm_grains_W_per_m_K": 1.1, "lattice_thermal_diffusivity_mm2_per_s": 1.0, "isochoric_heat_capacity_MJ_per_m3_K": 1.29, "heat_carriers": {"median_free_path_nm": 15, "median_speed_km_per_s": 1.3, "median_lifetime_ps": 11, "percent_of_heat_capacity_that_carries_half_the_heat": 2.3}, "heat_carriers_along_the_best_direction": {"median_speed_km_per_s": 1.0, "median_lifetime_ps": 10, "percent_of_heat_capacity_that_carries_half_the_heat": 1.8}, "heat_carriers_along_the_worst_direction": {"median_speed_km_per_s": 0.96, "median_lifetime_ps": 37, "percent_of_heat_capacity_that_carries_half_the_heat": 0.08}, "frequency_below_which_heat_is_carried_cm-1": {"50%": 35, "90%": 83}, "percent_of_heat_by_frequency_cm-1": {"0 to 20": 21, "20 to 40": 37, "40 to 60": 21, "60 to 80": 11, "80 to 100": 3, "100 to 120": 2, "120 to 140": 2, "over 140": 3}, "percent_of_heat_by_branch": {"1": 23, "2": 19, "3": 24, "4": 5, "5": 6, "6": 3, "7 to 21": 19}, "modes_that_carry_the_most_heat": [{"branch": 3, "at": "q = (1/13, 0, 0)", "equivalent_wavevectors": 6, "frequency_cm-1": 22, "speed_km_per_s": 2.9, "lifetime_ps": 34, "percent_of_heat": 3.8}, {"branch": 3, "at": "q = (1/13, 0, 1/3)", "equivalent_wavevectors": 6, "frequency_cm-1": 23, "speed_km_per_s": 2.8, "lifetime_ps": 34, "percent_of_heat": 3.2}, {"branch": 3, "at": "q = (0, 1/13, 1/3)", "equivalent_wavevectors": 6, "frequency_cm-1": 23, "speed_km_per_s": 2.7, "lifetime_ps": 28, "percent_of_heat": 2.3}, {"branch": 2, "at": "q = (1/13, 0, 0)", "equivalent_wavevectors": 6, "frequency_cm-1": 13, "speed_km_per_s": 1.9, "lifetime_ps": 36, "percent_of_heat": 1.8}, {"branch": 1, "at": "q = (1/13, 0, 0)", "equivalent_wavevectors": 6, "frequency_cm-1": 12, "speed_km_per_s": 1.6, "lifetime_ps": 51, "percent_of_heat": 1.8}, {"branch": 3, "at": "q = (0, 0, 1/3)", "equivalent_wavevectors": 2, "frequency_cm-1": 7, "speed_km_per_s": 2.6, "lifetime_ps": 190, "percent_of_heat": 1.6}, {"branch": 2, "at": "q = (0, 1/13, 1/3)", "equivalent_wavevectors": 6, "frequency_cm-1": 13, "speed_km_per_s": 1.7, "lifetime_ps": 43, "percent_of_heat": 1.5}, {"branch": 1, "at": "q = (0, 1/13, 1/3)", "equivalent_wavevectors": 6, "frequency_cm-1": 12, "speed_km_per_s": 1.5, "lifetime_ps": 52, "percent_of_heat": 1.4}], "heat_capacity_weighted_anharmonic_linewidth_percent_of_frequency": 2.6, "cubic_forces_at_classical_thermal_displacements_percent_of_harmonic": 21, "four_phonon_percent_of_heat_carrying_phonons_scattering": 8, "tunnelling_percent_of_conductivity": 9}, "measured": ["Measured on GeSb2Te4 (alloy, R-3m): thermal conductivity 0.4 W/(m K) (along c, 300 K, less the electrons' part, total conductivity less Wiedemann-Franz electronic part).", "Measured on GeSb2Te4 (alloy, R-3m): thermal conductivity 1.4 W/(m K) (in the basal plane, 300 K, less the electrons' part, total conductivity less Wiedemann-Franz electronic part)."], "ground_state": {"method": "r²SCAN+rVV10", "program": "dft", "energy_above_hull_meV_per_atom": 17, "magnetic_order": "none"}, "notes_on_the_results": {"notes": ["The conductivity would be 9% higher without four-phonon scattering, and 2% lower in the relaxation-time approximation.", "Our own correction for the longest sound waves, which phono3py's mesh samples poorly, gives 7% of the conductivity.", "A separate calculation of its harmonic spectrum, by frozen waves, found no imaginary mode at its own wavevectors.", "The remaining notes are on the crystal's structure and ground state.", "The crystal's relaxation moved far from the starting structure.", "Another structure of this formula, one from Alexandria in space group R-3m, lies 9 meV per atom below the crystal."]}, "run_times": {"this_property": ["Drawing of randomly displaced supercells: 1 s on 4 vCPUs (Intel Xeon).", "r²SCAN+rVV10 single point, 182 runs: from 8 s (21 atoms, 24 k-points) to 58 s (35 atoms, 24 k-points) on 16 vCPUs, summing to 60 min.", "r²SCAN DFPT permittivity and Born charges with their ground state (7 atoms, 196 k-points, 3,136-point k-mesh for the density and further k-points of its own for the field's response): 3.6 min on 16 vCPUs (AMD EPYC).", "phono3py and FourPhonon, phonon Boltzmann transport with three-phonon scattering and randomly sampled four-phonon processes, after a fit of force constants to given forces (7 atoms, 1,521 three-phonon q-points): 3.8 min on 16 vCPUs (AMD EPYC).", "Together these used 18 vCPU-hours."]}}